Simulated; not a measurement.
{"molecule": "AlH3(NMe3)", "what": "How trihydrido(trimethylamine)aluminium ionises, takes up an electron and breaks into ions, in the gas", "formula": "C3H12AlN", "ligands": {"NMe3": "trimethylamine"}, "about": "Each species is calculated as one molecule in vacuum, in its lowest form found. Molecules are chosen to fill series, and some have never been made.", "series": ["The ions of MH3(NMe3), in the gas", "The ions of Al(NMe3)X3, in the gas", "The ions of AlH3L (L neutral), in the gas", "The ions of AlHₙ(NMe3), in the gas", "Ions by the loss of H from MH3(NMe3), in the gas", "Ions by the loss of X from Al(NMe3)X3, in the gas", "Ions by the loss of H from AlH3L (L neutral), in the gas", "Ions by the loss of H from AlHₙ(NMe3), in the gas", "Ions by the loss of NMe3 from MH3(NMe3), in the gas", "Ions by the loss of NMe3 from Al(NMe3)X3, in the gas", "Ions by the loss of L from AlH3L (L neutral), in the gas", "Ions by the loss of NMe3 from AlHₙ(NMe3), in the gas"], "method": {"program": "PySCF 2.15.1, with density fitting. Our own code converges most of its orbitals, by direct minimisation, moves the atoms, and does some of its sums in a faster order.", "structures": "Relaxed in ωB97X-D3(BJ) and def2-TZVP (def2-SVP on C and H past 12 atoms), with core potentials beyond Kr, and with diffuse s and p functions for an anion. Differences of its forces gave the harmonic vibrations. Hirshfeld's charges and spins rest on spherical, spin-restricted Hartree–Fock atoms in their ground configurations, with fractional fillings.", "search": "A neutral's shapes, conformers and spins were searched with the learned potential OrbMol-v2, and then with DFT. Each ion was relaxed in its likely spins, first in def2-SVP, from the neutral's structure, from forms that the potential proposed and, with up to 8 atoms, from stretched and bent ones. It's the lowest form that any start reached, even if its bonds changed. Other isomers weren't searched for, and may lie lower. For AlH2(NMe3)⁻ and AlH3⁺, a low form with other bonds that the search had passed over was then tried in ωB97M-V. Whatever its spin, such a further form is given only if, with the shared terms, it's over 0.05 eV below the first in ωB97M-V, and below it in another functional too.", "energies": "Differences of single points on those structures, with all electrons and scalar relativity (X2C), in x2c-TZVPPall with diffuse s, p and d functions (on H, x2c-TZVPall with a diffuse s). Each electronic state is the lowest found in ωB97X-D3(BJ), and the other methods start from it. Open shells are unrestricted, and so is a singlet where that was found to lower it. The main method is ωB97M-V, whose VV10 term is added after convergence, and B2GP-PLYP is a double hybrid. Each species has the spin that is lowest in ωB97M-V, unless all three other functionals put another lower. PBE0, and r²SCAN more so, tend to spread a hole or an extra electron too widely, which makes such ions too stable. An anion counts only if it holds its electron, in ωB97M-V and at its own structure, since the energy of one that doesn't depends on the basis.", "CCSD(T)": "On BHandHLYP's determinant of the same state, in x2c-QZVPPall with diffuse s to f functions (on H, x2c-TZVPPall with diffuse s and p). The empty orbitals are cut to the natural ones with fillings over about 10⁻⁴, and MP2 adds the rest. The valence is correlated, with the outer core of groups 1 to 12 and the filled d shell of groups 13 and 14. It isn't extrapolated to a complete basis.", "shared_terms": "Every method's value includes the same spin–orbit shift, from two-component X2C with Boettger's screening, in a split-valence basis, with 30% exact and 70% non-collinear Slater exchange, whose spin part is scaled where a transition metal's spin would otherwise change. In tests that scaling itself lowered a state by up to 0.14 eV (2% of an ionisation energy), and which states had it isn't recorded. The shift can also miss much of a degenerate level's lowering, which matters most in small radicals of heavy metals. Adiabatic values and thresholds are for 0 K, with the same unscaled zero-point energies. Vertical ones have none. An affinity is positive where the anion lies below the neutral.", "neutrals_whose_search_was_refined_in_PBE0-D3(BJ)_in_dft": ["AlH3(NMe3)", "AlH2(NMe3)", "AlH3", "NMe3"]}, "checks_against_measurements": ["On 58 measured vertical ionisation energies of main-group molecules (all closed-shell, and mostly halides, hydrides and organics), ωB97M-V is off by a mean of 0.14 eV (1.3%), which passes the limit of 3% that was set beforehand, as do its trends. It had no case like this one, so this counts as unchecked.", "On 34 measured adiabatic ionisation energies of main-group molecules (mostly small hydrides, halides and alkyls, and none of Ga, In, Sn or Zn), ωB97M-V is off by a mean of 0.16 eV (1.6%), which passes the limit of 3% that was set beforehand, as do its trends. It had no case like this one, so this counts as unchecked.", "On 16 measured thresholds of dissociative ionisation (of halomethanes, three hydrides and three carbonyls), ωB97M-V is off by a mean of 0.25 eV (2.1%), which passes the limit of 3% that was set beforehand, as do its trends. It had no case like this one, so this counts as unchecked.", "Vertical affinities and the other thresholds have no check of their own."], "check_of_the_search": "120 of these molecules, of up to 25 atoms, were drawn at random and calculated again from other starts, with twice the search. Of 63 main-group ones, 59 kept their ionisation energies and adiabatic affinity within 0.05 eV (about 0.5% of an ionisation energy), and in 1 a value changed by over 0.2 eV or only one search found the ion. Of 57 with a transition metal, 54 kept their ionisation energies and adiabatic affinity within 0.05 eV (about 0.5% of an ionisation energy), and in none a value changed by over 0.2 eV or only one search found the ion.", "check_in_a_second_code": "Psi4 1.11 repeated ωB97M-V's single points for 56 small molecules drawn at random, from its own first guess and with no search for the electronic state. Of 99 adiabatic ionisation energies and affinities, 88 agree within 0.02 eV (about 0.2% of an ionisation energy, or 1% of an affinity), and 9 differ by over 0.1 eV. In 8 of those Psi4's total energies are the higher, as they would be if it stopped in a higher state. The median difference is 0.3 meV. ", "ionisation": {"vertical_ionisation_energy": {"eV": {"ωB97M-V": 9.79, "PBE0-D3(BJ)": 9.52, "r²SCAN-D4": 9.38, "B2GP-PLYP-D3(BJ)": 9.73, "CCSD(T)": 9.89}, "agreement": "They agree on its sign, and span 0.51 eV (5% of ωB97M-V's).", "of_which_eV": {"spin–orbit": 0.0}}, "adiabatic_ionisation_energy": {"eV": {"ωB97M-V": 8.63, "PBE0-D3(BJ)": 8.44, "r²SCAN-D4": 8.4, "B2GP-PLYP-D3(BJ)": 8.55, "CCSD(T)": 8.69}, "agreement": "They agree on its sign, and span 0.29 eV (3% of ωB97M-V's).", "of_which_eV": {"zero-point": -0.07, "spin–orbit": 0.0}}, "the_ion's_relaxation_from_the_neutral's_structure_in_ωB97M-V_eV": -1.09, "the_orbital_that_is_emptied_in_ωB97M-V": {"percent_on": {"H 1s": 70, "Al 3p": 25}, "rms_radius_Å": 1.8, "without_that_electron_it_is_a": "doublet"}}, "attachment": {"notes": ["At the neutral's structure, AlH3(NMe3)⁻ isn't bound in these calculations, so no vertical affinity is given.", "No form of AlH3(NMe3)⁻ was found that holds its electron and lies less than 1 eV above AlH3(NMe3), in ωB97X-D3(BJ) and without zero-point energy.", "With its dipole of 5.3 D in ωB97M-V, the neutral may hold an electron very weakly at its own structure, farther out than these bases reach."]}, "breaking": {"a_threshold_is": "The least energy that an electron has to bring, for two parts at rest in their lowest forms. An ion can appear later than that, since no barrier or rate of breaking is calculated, and attachment happens only at the molecule's resonances, which aren't calculated either. A negative threshold means that the step gives out energy. To break a bond into neutrals or an ion pair, an electron usually has to excite the molecule first, which can take several eV more than the energy given. Only the breaks that are listed were calculated, and another, such as one within a ligand or the loss of H2 or HX, may need less.", "breaks": [{"parts": [{"species": "AlH2(NMe3)", "name": "dihydrido(trimethylamine)aluminium", "spins": {"AlH2(NMe3)": "doublet", "AlH2(NMe3)⁺": "singlet", "AlH2(NMe3)⁻": "singlet"}, "in_ωB97M-V_eV": {"adiabatic ionisation energy": 5.07, "adiabatic electron affinity": 0.36}, "notes": ["In ωB97M-V the form found of AlH2(NMe3)⁻ lies 1.20 eV above AlH(NMe2)⁻ and CH4, which were calculated separately, so it's at best metastable, and a loose complex of those would be lower."]}, {"species": "H", "name": "hydrogen atom", "spins": {"H": "doublet", "H⁺": "singlet", "H⁻": "singlet"}, "in_ωB97M-V_eV": {"adiabatic ionisation energy": 13.45, "adiabatic electron affinity": 0.76}}], "thresholds": [{"bond dissociation energy at 0 K": "AlH3(NMe3) → AlH2(NMe3) + H", "eV": {"ωB97M-V": 3.87, "PBE0-D3(BJ)": 3.55, "r²SCAN-D4": 3.58, "B2GP-PLYP-D3(BJ)": 3.7, "CCSD(T)": 3.76}, "agreement": "They agree on its sign, and span 0.32 eV (8% of ωB97M-V's).", "of_which_eV": {"zero-point": -0.22, "spin–orbit": 0.0}}, {"dissociative ionisation": "e⁻ + AlH3(NMe3) → AlH2(NMe3)⁺ + H + 2 e⁻", "eV": {"ωB97M-V": 8.94, "PBE0-D3(BJ)": 8.86, "r²SCAN-D4": 8.96, "B2GP-PLYP-D3(BJ)": 8.84, "CCSD(T)": 8.99}, "agreement": "They agree on its sign, and span 0.15 eV (2% of ωB97M-V's).", "of_which_eV": {"zero-point": -0.2, "spin–orbit": 0.0}, "dissociation_energy_of_AlH3(NMe3)⁺_into_these_in_ωB97M-V_eV": 0.31}, {"dissociative ionisation": "e⁻ + AlH3(NMe3) → AlH2(NMe3) + H⁺ + 2 e⁻", "eV": {"ωB97M-V": 17.32, "PBE0-D3(BJ)": 17.18, "r²SCAN-D4": 17.19, "B2GP-PLYP-D3(BJ)": 17.27, "CCSD(T)": 17.36}, "agreement": "They agree on its sign, and span 0.18 eV (1% of ωB97M-V's).", "of_which_eV": {"zero-point": -0.22, "spin–orbit": 0.0}, "dissociation_energy_of_AlH3(NMe3)⁺_into_these_in_ωB97M-V_eV": 8.69}, {"dissociative attachment": "e⁻ + AlH3(NMe3) → AlH2(NMe3)⁻ + H", "eV": {"ωB97M-V": 3.51, "PBE0-D3(BJ)": 3.36, "r²SCAN-D4": 3.45, "B2GP-PLYP-D3(BJ)": 3.59, "CCSD(T)": 3.51}, "agreement": "They agree on its sign, and span 0.23 eV (7% of ωB97M-V's).", "of_which_eV": {"zero-point": -0.31, "spin–orbit": 0.0}}, {"dissociative attachment": "e⁻ + AlH3(NMe3) → AlH2(NMe3) + H⁻", "eV": {"ωB97M-V": 3.11, "PBE0-D3(BJ)": 2.96, "r²SCAN-D4": 2.9, "B2GP-PLYP-D3(BJ)": 3.19, "CCSD(T)": 3.04}, "agreement": "They agree on its sign, and span 0.29 eV (9% of ωB97M-V's).", "of_which_eV": {"zero-point": -0.22, "spin–orbit": 0.0}}, {"ion pair": "e⁻ + AlH3(NMe3) → AlH2(NMe3)⁺ + H⁻ + e⁻", "eV": {"ωB97M-V": 8.18, "PBE0-D3(BJ)": 8.28, "r²SCAN-D4": 8.28, "B2GP-PLYP-D3(BJ)": 8.33, "CCSD(T)": 8.27}, "agreement": "They agree on its sign, and span 0.15 eV (2% of ωB97M-V's).", "of_which_eV": {"zero-point": -0.2, "spin–orbit": 0.0}}]}, {"parts": [{"species": "AlH3", "name": "aluminium trihydride", "spins": {"AlH3": "singlet", "AlH3⁺": "doublet", "AlH3⁻": "doublet"}, "in_ωB97M-V_eV": {"adiabatic ionisation energy": 10.37, "adiabatic electron affinity": 0.25}}, {"species": "NMe3", "name": "trimethylamine", "spins": {"NMe3": "singlet", "NMe3⁺": "doublet"}, "in_ωB97M-V_eV": {"adiabatic ionisation energy": 7.72}, "notes": ["No form of NMe3⁻ was found that holds its electron and lies less than 1 eV above NMe3, in ωB97X-D3(BJ) and without zero-point energy."]}], "thresholds": [{"bond dissociation energy at 0 K": "AlH3(NMe3) → AlH3 + NMe3", "eV": {"ωB97M-V": 1.36, "PBE0-D3(BJ)": 1.37, "r²SCAN-D4": 1.4, "B2GP-PLYP-D3(BJ)": 1.38, "CCSD(T)": 1.42}, "agreement": "They agree on its sign, and span 0.06 eV (4% of ωB97M-V's).", "of_which_eV": {"zero-point": -0.15, "spin–orbit": 0.0}}, {"dissociative ionisation": "e⁻ + AlH3(NMe3) → AlH3⁺ + NMe3 + 2 e⁻", "eV": {"ωB97M-V": 11.74, "PBE0-D3(BJ)": 11.59, "r²SCAN-D4": 11.57, "B2GP-PLYP-D3(BJ)": 11.7, "CCSD(T)": 11.87}, "agreement": "They agree on its sign, and span 0.30 eV (3% of ωB97M-V's).", "of_which_eV": {"zero-point": -0.24, "spin–orbit": 0.0}, "dissociation_energy_of_AlH3(NMe3)⁺_into_these_in_ωB97M-V_eV": 3.1}, {"dissociative ionisation": "e⁻ + AlH3(NMe3) → AlH3 + NMe3⁺ + 2 e⁻", "eV": {"ωB97M-V": 9.09, "PBE0-D3(BJ)": 8.93, "r²SCAN-D4": 8.86, "B2GP-PLYP-D3(BJ)": 9.08, "CCSD(T)": 9.23}, "agreement": "They agree on its sign, and span 0.37 eV (4% of ωB97M-V's).", "of_which_eV": {"zero-point": -0.19, "spin–orbit": 0.0}, "dissociation_energy_of_AlH3(NMe3)⁺_into_these_in_ωB97M-V_eV": 0.46}, {"dissociative attachment": "e⁻ + AlH3(NMe3) → AlH3⁻ + NMe3", "eV": {"ωB97M-V": 1.11, "PBE0-D3(BJ)": 0.88, "r²SCAN-D4": 0.84, "B2GP-PLYP-D3(BJ)": 1.11, "CCSD(T)": 1.05}, "agreement": "They agree on its sign, and span 0.27 eV (24% of ωB97M-V's).", "of_which_eV": {"zero-point": -0.2, "spin–orbit": 0.0}}, {"ion pair": "e⁻ + AlH3(NMe3) → AlH3⁻ + NMe3⁺ + e⁻", "eV": {"ωB97M-V": 8.83, "PBE0-D3(BJ)": 8.44, "r²SCAN-D4": 8.3, "B2GP-PLYP-D3(BJ)": 8.81, "CCSD(T)": 8.86}, "agreement": "They agree on its sign, and span 0.56 eV (6% of ωB97M-V's).", "of_which_eV": {"zero-point": -0.25, "spin–orbit": 0.0}}]}], "notes": ["In ωB97M-V the lowest dissociative ionisation here is e⁻ + AlH3(NMe3) → AlH2(NMe3)⁺ + H + 2 e⁻, at 8.94 eV. Another is lower in r²SCAN-D4.", "In ωB97M-V the lowest dissociative attachment here is e⁻ + AlH3(NMe3) → AlH3⁻ + NMe3, at 1.11 eV. It's the lowest in the other methods too."]}, "structures": [{"species": "AlH3(NMe3)", "spin": "singlet", "in_ωB97X-D3(BJ)": {"parts": [{"part": "Al", "count": 1, "Hirshfeld_charge_e": 0.25}, {"part": "H", "count": 3, "distances_Å": {"Al–H": 1.606}, "Hirshfeld_charge_e": -0.2}, {"part": "NMe3", "count": 1, "distances_Å": {"Al–N": 2.044}, "Hirshfeld_charge_e": 0.34}], "angles_degrees": {"H–Al–H": [117], "H–Al–N": [100]}, "zero_point_energy_eV": 3.949, "atoms_Å": "Al 0.000 0.000 0.000; H -0.174 0.934 -1.294; H 1.361 -0.845 0.107; H -1.329 -0.687 0.584; C -0.831 2.317 1.488; N 0.338 1.419 1.432; C 0.527 0.742 2.728; C 1.549 2.176 1.066; H -0.973 2.785 0.504; H -0.686 3.099 2.253; H -1.726 1.727 1.729; H 0.713 1.478 3.529; H -0.373 0.159 2.965; H 1.382 0.056 2.654; H 1.398 2.645 0.084; H 1.765 2.955 1.818; H 2.399 1.484 0.998"}}, {"species": "AlH3(NMe3)⁺", "spin": "doublet", "⟨S²⟩_in_ωB97M-V": 0.75, "starts_relaxed": {"by the learned potential": 20, "by DFT": 3}, "in_ωB97X-D3(BJ)": {"parts": [{"part": "Al", "count": 1, "Hirshfeld_charge_e": 0.54, "Hirshfeld_spin": 0.32}, {"part": "H", "count": 1, "distances_Å": {"Al–H": 1.555}, "Hirshfeld_charge_e": -0.11, "Hirshfeld_spin": 0.0}, {"part": "H", "count": 2, "distances_Å": {"Al–H": 1.675}, "Hirshfeld_charge_e": 0.0, "Hirshfeld_spin": 0.32}, {"part": "NMe3", "count": 1, "distances_Å": {"Al–N": 1.938}, "Hirshfeld_charge_e": 0.56, "Hirshfeld_spin": 0.03}], "angles_degrees": {"H–Al–H": [53, 129, 130], "H–Al–N": [108, 115]}, "zero_point_energy_eV": 3.881, "atoms_Å": "Al 0.000 0.000 0.000; H -0.104 0.556 -1.449; H 0.537 -1.494 0.534; H -0.916 -1.181 0.756; C -0.559 2.388 1.305; N 0.482 1.318 1.336; C 0.565 0.722 2.700; C 1.805 1.889 0.944; H -0.622 2.813 0.293; H -0.295 3.186 2.017; H -1.533 1.963 1.589; H 0.840 1.500 3.428; H -0.409 0.295 2.975; H 1.325 -0.070 2.711; H 1.739 2.315 -0.067; H 2.093 2.681 1.652; H 2.569 1.097 0.963"}}], "run_times": ["ωB97X-D3(BJ) relaxations of a neutral species, with its vibrations, and its single points in four functionals and with spin–orbit coupling, and its ions at that structure, its Hartree–Fock orbitals and its dipole in small fields, in PySCF, 5 runs (1 to 17 atoms): 6 to 819 s each on 4 vCPUs (AMD EPYC).", "CCSD(T) in a quadruple-zeta basis, in PySCF, 10 runs (13 to 17 atoms): 158 to 1,578 s each on 8 vCPUs (AMD EPYC, Intel Xeon).", "search over the ions' shapes, conformers and spins, with the learned potential OrbMol-v2, 4 runs (4 to 17 atoms): 18 to 100 s each on 4 vCPUs (AMD EPYC).", "ωB97X-D3(BJ) relaxations of a cation, with its vibrations, and its single points in four functionals and with spin–orbit coupling, in PySCF, 6 runs (1 to 17 atoms): 4 to 707 s each on 4 vCPUs (AMD EPYC).", "ωB97X-D3(BJ) relaxations of an anion, in PySCF, 2 runs (13 to 17 atoms): 129 to 475 s each on 4 vCPUs (AMD EPYC).", "ωB97X-D3(BJ) relaxations of an anion, with its vibrations, and its single points in four functionals and with spin–orbit coupling, in PySCF, 3 runs (1 to 16 atoms): 4 to 1,063 s each on 4 vCPUs (AMD EPYC).", "ωB97X-D3(BJ) relaxations of an anion, with a single point in ωB97M-V, in PySCF (16 atoms): 109 s on 4 vCPUs (AMD EPYC).", "CCSD(T) in a quadruple-zeta basis, in PySCF, 6 runs (1 to 4 atoms): 4 to 18 s each on 4 vCPUs (AMD EPYC)."]}